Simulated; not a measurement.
{"formula": "GaBO3", "space_group": "R-3c", "property": "an insulator's gap by GW with its levels iterated, and r²SCAN's screening held", "method": {"name": "evGW₀, starting from the crystal as relaxed in r²SCAN", "program": "VASP 6.6.1; our DFT code", "as_run": ["evGW₀, by VASP on top of our DFT code's G₀W₀, on the structure that r²SCAN relaxed in our DFT code, without spin–orbit coupling or phonons. The levels in G are iterated, while the orbitals and the screening stay r²SCAN's."], "by_quantity": ["band gap, least direct gap: evGW₀"], "in_general": "The quasiparticle levels are put back into the Green's function until they reproduce themselves, while the orbitals and the screening stay r²SCAN's. That suits s and p semiconductors, and fails where r²SCAN's bands are poor. Spin–orbit coupling and phonons are left out. On nine simple solids it missed measured gaps, with phonons' effect removed, by 0.1 eV on average and 0.4 at worst. Our DFT code calculates the first step and VASP the further cycles. Our own scripts extrapolate the first step in plane waves and k-points, add the cycles' change, and interpolate onto denser bands."}, "notes": ["evGW₀, by VASP on top of our DFT code's G₀W₀, on the structure that r²SCAN relaxed in our DFT code, without spin–orbit coupling or phonons. The levels in G are iterated, while the orbitals and the screening stay r²SCAN's."], "caution": "Some of these results are doubtful; see the notes after them.", "structure": {"cell": {"a": 4.572, "c": 14.198}, "sites": [["Ga", "6b", 0, 0, 0], ["B", "6a", 0, 0, 0.25], ["O", "18e", 0.301, 0, 0.25]], "relaxed_in": "r²SCAN", "starting_structure": "a measured one from the Crystallography Open Database"}, "values": {"band_gap_by_evGW₀_in_eV": 7.58, "least_direct_gap_by_evGW₀_in_eV": 7.58}, "notes_on_the_results": {"notes": ["Band gap by evGW₀: 7.58 eV, direct, at Γ. Other k-points, in another valley or along a flat band, lie so near an edge in energy that whether the gap is direct is too close to tell. Taken at face value, the valence band is 0.02 eV lower at a point near k = (0.13, 0, 0.33) than at Γ. Here k is in the reciprocal axes of the conventional cell.", "Between the two edge states r²SCAN gives a gap of 5.03 eV, one step of GW from it gives 7.27 and evGW₀ gives 7.58.", "One step keeps only the share Z of the correction, 0.80 at the top and 0.85 at the bottom, and iterating the levels restores part of the rest.", "Convergence: the first step is our DFT code's, extrapolated in its k-mesh and basis, with a remainder that is fitted to higher cutoffs in small cells. What the cycles add to it is VASP's, on 32 k-points with the screening cut off at 100 eV. The numerical error is about ±0.09 eV, its largest part from the first step's extrapolations."], "on_the_method": {"caveats": ["The numerical error is about ±0.09 eV, its largest part from the first step's extrapolations."], "uncertainty_of_the_calculation": {"band gap": "0.09 eV"}}}, "run_times": {"this_calculation": ["Our DFT code, G₀W₀@r²SCAN quasiparticle energies with their ground state, 5 runs (10 atoms): from 11 s (2×2×2 k-mesh, 229 bands, 100 eV screening cutoff) to 29 s (2×2×2 k-mesh, 858 bands, 260 eV screening cutoff) on 4 vCPUs (Intel Xeon), summing to 95 s.", "Our DFT code, G₀W₀@r²SCAN quasiparticle energies with their ground state (10 atoms, 2×2×2 k-mesh, 1,599 bands, 400 eV screening cutoff): 32 s on 16 vCPUs (Intel Xeon).", "Our DFT code, r²SCAN single point with band energies (10 atoms, 100 k-points, bands at 9 k-points): 5 s on 4 vCPUs (Intel Xeon)."]}}